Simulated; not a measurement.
{"formula": "CoIrAsO6", "space_group": "P-31c", "property": "Bader charges", "method": {"name": "r²SCAN+U (U = 2.3 eV on Co), with Bader's analysis of the density", "program": "our DFT code", "known_error": "In our tests on over 100 crystals, our DFT code's and VASP's mean charges of an element differed by 0.01 e in the median, and by about 0.3 e at most, in perchlorates, where our DFT code's match a calculation with all the electrons."}, "notes": ["A Bader charge is not an oxidation state: in a salt it's usually smaller, and in an alloy it also counts how the atoms share the space.", "Our own script averages the atoms' charges, and gives any maximum of the density on a bond between two like atoms of a non-metal or metalloid to those atoms.", "Electrons between the atoms, as in an electride, count as an atom's unless the density has a maximum there.", "The values leave out spin–orbit coupling.", "The remaining notes are on the crystal's structure and ground state.", "The magnetic orders were compared without spin–orbit coupling, which is strong on Ir, and can change which is lowest.", "r²SCAN+U can choose the wrong magnetic order, or give one to a crystal that really has none."], "caution": "The crystal's structure or ground state is in some doubt; see the notes after the results.", "structure": {"cell": {"a": 4.98, "c": 8.719}, "sites": [["Co", "2b", 0, 0, 0], ["Ir", "2c", "1/3", "2/3", 0.25], ["As", "2d", "2/3", "1/3", 0.25], ["O", "12i", 0.0165, 0.3623, 0.6344]], "relaxed_in": "r²SCAN+U (U = 2.3 eV on Co)", "starting_structure": "a calculated one from the Alexandria database"}, "values": {"mean_charges_e": {"Co": 1.51, "Ir": 2.03, "As": 2.8, "O": -1.06}, "mean_basin_volumes_Å3": {"Co": 9.4, "Ir": 11.4, "As": 6.0, "O": 11.1}}, "ground_state": {"method": "r²SCAN+U", "program": "our DFT code", "energy_above_hull_meV_per_atom": 61, "magnetic_order": "ferrimagnetic", "kind_of_order_is_decided_in_this_method": false}, "notes_on_the_results": {"notes": ["The remaining notes are on the crystal's structure and ground state.", "The magnetic order is undecided, since the lowest states are too close to rank with confidence.", "The Co and Ir ions lie on a symmetry axis and, by a rough count from the net moment, may have their d level partly filled, and no run started from a Jahn–Teller distortion that alternates from ion to ion. So r²SCAN+U could have missed a gap that needs such a distortion, or an order of the orbitals or charges.", "The crystal comes out as a metal with its U, which suits insulators: a U favours moments, and an order of charges or orbitals that would open a gap can be missed."]}, "run_times": {"this_property": ["Our DFT code, r²SCAN+U single point with Bader charges (18 atoms, 600 k-points, spin-polarised): 42 s on 16 vCPUs (AMD EPYC)."]}}